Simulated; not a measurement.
{"formula": "NbVRh2", "space_group": "P4/mmm", "property": "orbital make-up of the electronic states", "method": {"name": "r²SCAN, with Löwdin's projections of the states", "program": "our DFT code", "known_error": "In our tests on 61 crystals, our DFT code and VASP agreed within 0.05 eV on a centre and 1 point on a share nine times in ten, but another choice of orbitals often changes a share by 10 to 60% of itself, and typically moves a centre by 0.1 eV, or by 0.3 for an early metal's d and 0.7 for a metal's p."}, "notes": ["Our DFT code projects the states on free atoms' orbitals, made orthogonal by Löwdin's method, and our own script averages over energy, so counts and shares are approximate.", "A shell's centre is the mean energy of the middle 80% of its filled states, over all its element's atoms, and its marks are the means around their 10% and 90% points. Its count includes its share of the bonds, so a formally empty shell has one too.", "Energies are from the Fermi level, and states are counted down to −12 eV, or −17 for Nb 4d and V 3d. A shell may have gaps between its marks, so its centre is a mean and needn't be a level. Weight in a distant band can pull a mark far out, and the centre too.", "Densities of states are of both spins, and are converged to about 5%, except beside narrow peaks and in dips. Those at the Fermi level are averaged over about 0.1 eV, so beside a steep edge they take in its tail.", "The rest of the states lies in shells that aren't named, such as most elements' outer s, or in no orbital, as between the atoms. Most metals' empty p shells aren't projected on, so their neighbours' counts and shares take in part of that weight.", "The remaining notes are on the crystal's structure and ground state.", "r²SCAN can give a metal moments that are too large, or that the real one lacks, and can choose the wrong order."], "caution": "The crystal's structure or ground state is in some doubt; see the notes after the results.", "values": {"filled_shells": {"Nb 4d": {"electrons_per_atom": 4.2, "centre_eV": -2.89, "lower_mark_eV": -5.0, "upper_mark_eV": -0.6}, "V 3d": {"electrons_per_atom": 3.7, "centre_eV": -1.88, "lower_mark_eV": -4.5, "upper_mark_eV": -0.3}, "Rh 4d": {"electrons_per_atom": 8.2, "centre_eV": -3.15, "lower_mark_eV": -4.8, "upper_mark_eV": -1.2}}, "states_at_the_fermi_level_per_eV_per_atom": 0.76, "mean_states_per_eV_per_atom_in_ranges_from_the_fermi_level": {"−1.5 to 0 eV": 1.0, "−0.3 to 0 eV": 0.73, "0 to 0.3 eV": 0.76, "0 to 1.5 eV": 0.93}, "shares_at_the_fermi_level_percent": {"V 3d": 38, "Nb 4d": 25, "Rh 4d": 24, "the rest": 12}, "states_at_the_fermi_level_per_eV_per_atom_of_its_element": {"Nb 4d": 0.77, "V 3d": 1.16, "Rh 4d": 0.36}}, "structure": {"cell": {"a": 3.973, "c": 3.733}, "sites": [["Nb", "1a", 0, 0, 0], ["V", "1c", 0.5, 0.5, 0], ["Rh", "2e", 0, 0.5, 0.5]], "relaxed_in": "r²SCAN", "starting_structure": "a calculated one from the Alexandria database"}, "ground_state": {"method": "r²SCAN", "program": "our DFT code", "energy_above_hull_meV_per_atom": 23, "magnetic_order": "antiferromagnetic"}, "notes_on_the_results": {"notes": ["Within 1.5 eV of the Fermi level the density of states, per eV and atom and averaged over about 0.1 eV, is highest (1.35) at −0.95 eV. Within 1.5 eV of the Fermi level it is lowest (0.71) at −0.20 eV.", "The remaining notes are on the crystal's structure and ground state.", "In its magnetic order, a distortion strains the crystal by up to 0.6%, which is averaged out in the structure that is given."]}, "run_times": {"this_property": ["Our DFT code, r²SCAN single point with density of states (8 atoms, 441 k-points, 2,448-point k-mesh for the density of states, spin-polarised): 43 s on 16 vCPUs (Intel Xeon)."]}}